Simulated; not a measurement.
{"formula": "ReTeS", "space_group": "F-43m", "property": "elastic stiffness", "method": {"name": "r²SCAN, from the stresses under strains of about 1% with the atoms relaxed, at 0 K", "program": "dft", "known_error": "In our tests of r²SCAN on semiconductors and insulators without moments, the bulk modulus was typically 6% from the measured one (167 crystals), and the shear modulus 4%, mostly too high (57)."}, "notes": ["The constants are the independent ones, in Voigt's notation.", "The first three moduli are a polycrystal's, as Hill's means of Reuss's and Voigt's bounds, and they give the sound speeds and the Debye temperature. The hydrostatic bulk modulus is a single crystal's, in the limit of zero pressure. The minimum conductivity is Cahill's estimate of what vibrations alone would carry in the same solid fully disordered, at high temperature, and isn't the crystal's.", "An elastically stable crystal can still have unstable vibrations.", "The values leave out spin–orbit coupling.", "The remaining notes are on the crystal's structure and ground state.", "With spin–orbit coupling a gap in r²SCAN is usually too narrow, so it needn't be nearer the real one than the gap without."], "caution": "The crystal's structure or ground state is in some doubt; see the notes after the results.", "values": {"bulk_modulus_GPa": 80.3, "shear_modulus_GPa": 48.6, "young_modulus_GPa": 121, "poisson_ratio": 0.25, "elastically_stable": true, "elastic_constants_GPa": {"C11": 135, "C12": 53.1, "C44": 54.7}, "density_g_per_cm3": 8.82, "hydrostatic_bulk_modulus_GPa": 80.3, "bulk_modulus_bounds_GPa": [80.3, 80.3], "shear_modulus_bounds_GPa": [48.1, 49.1], "universal_anisotropy_index": 0.1, "bulk_over_shear_modulus": 1.65, "young_moduli_along_x_y_z_GPa": [105, 105, 105], "linear_compressibilities_along_x_y_z_per_TPa": [4.15, 4.15, 4.15], "longitudinal_sound_speed_km_per_s": 4.06, "transverse_sound_speed_km_per_s": 2.35, "mean_sound_speed_km_per_s": 2.61, "debye_temperature_K": 278, "minimum_lattice_thermal_conductivity_W_per_m_K": 0.63}, "structure": {"cell": {"a": 10.136}, "sites": [["Re", "16e", 0.0973, 0.0973, 0.0973], ["Te", "16e", 0.3723, 0.3723, 0.3723], ["S", "16e", 0.8716, 0.8716, 0.8716]], "relaxed_in": "r²SCAN", "starting_structure": "a measured one from the Crystallography Open Database"}, "ground_state": {"method": "r²SCAN", "program": "dft", "energy_above_hull_meV_per_atom": 0, "magnetic_order": "none"}, "notes_on_the_results": {"notes": ["The remaining notes are on the crystal's structure and ground state.", "In r²SCAN, a gap as narrow as this crystal's is often half the real one, or less."]}, "run_times": {"this_property": ["r²SCAN relaxation in a fixed cell for the elastic constants, 2 runs (12 atoms, 10×10×10 k-mesh, 6 steps): 3.0 to 3.8 min each on 16 vCPUs (AMD EPYC)."]}}